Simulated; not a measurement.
{"formula": "BaMgAl3", "space_group": "I-4m2", "property": "plasma frequency and Fermi velocity", "method": {"name": "r²SCAN", "program": "The DFT code and BoltzTraP2 26.3.1", "known_error": "In our tests on 28 metals, its plasma frequencies missed the measured ones by 13% in the median and were mostly too high, most of all in the magnets Fe and FeSn, at 1.7 and 2.6 times the measured."}, "notes": ["BoltzTraP2 interpolated the bands from 153 irreducible k-points. The sums over the Fermi surface are at 300 K, without spin–orbit coupling. The plasma frequency is Drude's, unscreened. All electrons are taken to have one mean free path λ, which isn't calculated. Correlations that make electrons heavier are left out."], "structure": {"cell": {"a": 4.623, "c": 11.799}, "sites": [["Ba", "2a", 0, 0, 0], ["Mg", "2c", 0, 0.5, 0.25], ["Al", "2d", 0, 0.5, 0.75], ["Al", "4e", 0, 0, 0.3858]], "relaxed_in": "r²SCAN", "starting_structure": "a calculated one from the Open Quantum Materials Database"}, "values": {"plasma_frequency_eV": 3.85, "rms_fermi_velocity_1e5_m_per_s": 6.36, "resistivity_times_mean_free_path_1e-16_ohm_m2": 22.7, "lowest_plasma_frequency_eV": 2.76, "highest_plasma_frequency_eV": 4.3, "resistivity_times_mean_free_path_along_best_axis_1e-16_ohm_m2": 19.4, "resistivity_times_mean_free_path_along_worst_axis_1e-16_ohm_m2": 34.4}, "ground_state": {"method": "r²SCAN", "program": "dft", "energy_above_hull_meV_per_atom": 7, "magnetic_order": "none"}, "notes_on_the_results": {"notes": ["The plasma frequency is 4.30 eV in the ab plane and 2.76 along c, with a root mean square of 3.85. On their own k-mesh, these sums have 0.35 states per eV and atom at the Fermi level.", "The resistivity times λ is 19.4 × 10⁻¹⁶ Ω m² in the ab plane and 34.4 along c, with a harmonic mean of 22.7."]}, "run_times": {"this_property": ["r²SCAN single point with band energies, 3 runs (5 atoms, 400 k-points): from 11 s (bands at 65 k-points) to 24 s (bands at 320 k-points) on 4 vCPUs (AMD EPYC), summing to 48 s.", "BoltzTraP2, band interpolation and Boltzmann transport, 2 runs (5 atoms, 3 bands): 5 s (65 irreducible k-points) and 8 s (153 irreducible k-points) on 4 vCPUs (AMD EPYC).", "Together these used 4.1 vCPU-minutes."]}}